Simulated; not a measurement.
{"formula": "Mn2CrTe4", "space_group": "Imma", "property": "a calculation that gave no result", "of": {"calculation": "magnetocrystalline anisotropy", "settings": {"functional": "r2SCAN", "self-consistent": false}}, "method": {"name": "magnetocrystalline anisotropy, for the crystal as relaxed in r²SCAN+rVV10", "program": "dft"}, "notes": ["The remaining notes are on the crystal's structure and ground state.", "r²SCAN+rVV10 can give a metal moments that are too large, or that the real one lacks, and can choose the wrong order."], "caution": "The crystal's structure or ground state is in some doubt; see the notes after the results.", "structure": {"cell": {"a": 7.969, "b": 8.003, "c": 11.215}, "sites": [["Mn", "4a", 0, 0, 0], ["Mn", "4c", 0.25, 0.25, 0.25], ["Cr", "4b", 0, 0, 0.5], ["Te", "8h", 0, 0.0097, 0.2512], ["Te", "8i", 0.2451, 0.25, 0.5007]], "relaxed_in": "r²SCAN+rVV10", "starting_structure": "a calculated one from the Alexandria database"}, "ground_state": {"method": "r²SCAN+rVV10", "program": "dft", "energy_above_hull_meV_per_atom": 53, "magnetic_order": "ferromagnetic"}, "notes_on_the_results": {"notes": ["The anisotropy is not settled, since the spins' response to spin–orbit coupling comes out unstable. An unstable response may be the method's fault, or the calculated collinear order may be no minimum.", "The remaining notes are on the crystal's structure and ground state.", "Another structure of this formula, one built by analogy in space group C2/m, lies 24 meV per atom below the crystal."]}, "run_times": {"this_calculation": ["r²SCAN single point with force-theorem magnetic anisotropy, stopped by an error, 3 runs (14 atoms, 5×5×5 k-mesh, spin-polarised): 2.3 to 3.4 min each on 16 vCPUs (Intel Xeon), summing to 8.2 min."]}}